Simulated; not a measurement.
{"material": "amorphous B₆₄N₂₉H₇ at 3.092 g/cm³", "family": "covalent amorphous films", "design": {"base": "B", "second": "N", "second_percent": 29, "third": "H", "third_percent": 7, "fourth": null, "fourth_percent": 0, "packing": 103}, "nominal_atomic_percent": {"B": 64.0, "H": 7.0, "N": 29.0}, "method": "One cell of this glass, which learned potentials quenched from the melt and DFT then relaxed. One cell's values scatter about the glass's. Springs hindered gas molecules from forming while it was hot, and where there is Si they also hinder any O from bonding to C or H. The density is an input. So fast a quench leaves far more dangling bonds than a real film has, and the composition may really crystallise or unmix. VASP then calculated the cells in r²SCAN+rVV10 at one k-point, without spin. A cell counts as relaxed if no force is over 0.15 eV/Å. A learned potential proposes how the ions follow a strain or a field, and directions in which it slides are pinned. That can leave one cell's modulus a fifth too high. The moduli are Voigt's averages, an upper bound. Neighbours are counted within 0.4 Å of the sum of their covalent radii but not across four-membered rings, and their means are over the atoms other than hydrogen. The mean bond length averages each kind of bond's median, and leaves out bonds to hydrogen. The formation energy is from the elements' crystals and molecules, whose runs had their own cutoff and k-meshes, with no correction. The electrons' responses are plain r²SCAN's. The spectrum is of independent electrons on a finer mesh, with the empty bands raised by HSE06's shift. The index is at 633 nm, from ε∞ in a finite field, with that spectrum's dispersion. A defect's absorption can pull a cell's index below √ε∞.", "check_against_measurements": {"summary": "Against measurements on deposited films, at their measured densities, this method's mean error, and its root-mean-square error in a change, were: Young's modulus 15% high and 31% (9 cases, and 4 with no value); index 31% high and 76% (10 cases, and 7 with no value); dielectric constant κ 4% low and 23% (13 cases, and 1 with no value). Over amorphous materials of all sorts, they were 1% high and 2% for 50 bond lengths, and 1% high and 13% for 53 coordination numbers. The index did no better than predicting no change. No formation energy or thermal conductivity was compared.", "properties": {"Young's modulus": {"bar": "missed, with an error in a change of 31%, against a bar of 22% and 143% for predicting no change", "least_change_taken_as_resolved": "37%"}, "dielectric constant κ": {"bar": "missed, with an error in a change of 23%, against a bar of 15% and 40% for predicting no change", "least_change_taken_as_resolved": "27%"}, "mean bond length": {"bar": "missed, with an error in a change of 2.7% among films, against a bar of 2% and 22% for predicting no change", "least_change_taken_as_resolved": "4%"}, "mean coordination number": {"bar": "missed, with an error in a change of 13% (15% among films), against a bar of 10% and 69% for predicting no change", "least_change_taken_as_resolved": "17%"}}, "failed": {"refractive index": "an error in a change of 76%, against a bar of 3.5% and 18% for predicting no change"}}, "atoms_in_the_cell": {"B": 68, "H": 7, "N": 31}, "density_g_per_cm3": 3.092, "mean_coordination": 4.646, "mean_bond_length_angstrom": 1.632, "formation_energy_ev_per_atom": -0.393, "pressure_gpa": 17.843, "failures": ["It gave no elastic constants. They came out unstable, which this method's noise can cause."], "structure_from_the_learned_potential": {"cubic_cell_side_angstrom": 8.581, "positions_angstrom": {"B": [[5.521, 1.475, 4.998], [2.851, 5.8, 4.538], [1.736, 7.85, 3.334], [8.091, 1.216, 0.651], [2.189, 2.036, 6.952], [6.795, 1.777, 2.568], [4.865, 0.189, 7.917], [2.751, 3.906, 0.755], [3.399, 6.618, 1.473], [3.535, 1.03, 1.638], [4.909, 0.087, 4.468], [1.19, 3.034, 0.623], [0.523, 6.461, 4.986], [3.975, 1.77, 4.363], [3.692, 4.137, 7.738], [4.561, 7.396, 3.303], [2.957, 3.81, 2.582], [6.526, 7.93, 8.393], [0.941, 0.187, 6.201], [1.441, 1.377, 8.573], [3.521, 2.641, 1.552], [2.403, 1.231, 4.618], [5.415, 5.356, 4.515], [0.235, 2.296, 5.195], [4.361, 2.613, 2.962], [6.245, 4.265, 2.281], [7.88, 5.156, 6.803], [7.983, 0.014, 4.249], [1.37, 7.091, 6.364], [2.938, 8.148, 6.626], [3.908, 6.86, 8.534], [3.72, 3.364, 5.375], [4.841, 1.488, 0.567], [7.632, 5.65, 0.779], [0.936, 5.611, 2.625], [3.068, 6.611, 5.992], [4.504, 3.8, 0.592], [1.429, 4.362, 5.996], [5.267, 5.07, 6.575], [4.602, 7.566, 5.715], [2.025, 1.809, 1.532], [0.826, 1.44, 2.732], [2.532, 0.162, 0.538], [0.967, 8.204, 0.383], [3.738, 0.517, 3.28], [8.556, 3.488, 1.776], [7.954, 4.399, 4.248], [2.538, 5.887, 0.124], [0.29, 7.922, 7.441], [4.861, 1.987, 7.4], [7.121, 6.494, 3.175], [6.973, 7.066, 5.925], [1.054, 6.522, 8.01], [6.518, 2.357, 4.033], [2.149, 5.534, 7.004], [1.744, 3.553, 3.662], [0.521, 2.539, 7.742], [3.92, 5.23, 2.491], [6.817, 3.318, 8.399], [5.253, 6.363, 1.194], [8.56, 7.857, 1.692], [6.334, 0.076, 2.123], [6.378, 3.314, 5.907], [3.78, 5.738, 7.345], [2.998, 8.039, 2.209], [6.547, 0.7, 3.827], [7.292, 1.074, 6.74], [2.369, 5.268, 1.713]], "H": [[1.932, 3.661, 8.38], [6.069, 5.927, 8.002], [2.041, 8.52, 4.389], [7.51, 6.297, 6.713], [5.551, 0.909, 1.423], [5.086, 8.398, 6.701], [0.471, 4.585, 8.423]], "N": [[5.829, 2.914, 2.799], [7.303, 8.561, 1.0], [0.114, 5.052, 5.486], [3.462, 8.199, 8.047], [6.668, 5.128, 3.592], [5.628, 6.408, 5.764], [5.456, 2.747, 0.063], [7.51, 3.106, 4.854], [2.3, 0.834, 6.086], [8.236, 6.392, 2.043], [1.548, 6.416, 3.849], [8.139, 2.019, 1.981], [0.443, 0.001, 3.039], [5.988, 1.858, 6.354], [1.28, 2.134, 4.063], [6.413, 6.445, 0.214], [2.502, 4.253, 4.89], [3.566, 2.848, 6.91], [5.802, 7.259, 2.449], [7.308, 4.174, 1.138], [7.291, 8.129, 7.084], [0.431, 4.235, 3.117], [7.71, 2.027, 7.981], [5.077, 4.112, 5.387], [4.199, 5.95, 3.765], [5.07, 4.873, 1.578], [7.758, 7.149, 4.604], [8.577, 5.462, 8.16], [6.672, 4.265, 7.089], [1.028, 2.942, 6.399], [8.387, 0.929, 5.581]]}}, "structure_relaxed_by_dft": {"cubic_cell_side_angstrom": 8.581, "positions_angstrom": {"B": [[5.522, 1.468, 4.999], [2.855, 5.807, 4.548], [1.754, 7.888, 3.359], [8.134, 1.244, 0.637], [2.177, 2.041, 6.947], [6.811, 1.79, 2.572], [4.864, 0.194, 7.894], [2.721, 3.898, 0.762], [3.372, 6.647, 1.502], [3.572, 1.08, 1.543], [4.873, 0.086, 4.485], [1.175, 3.056, 0.639], [0.544, 6.468, 5.003], [3.951, 1.804, 4.369], [3.537, 4.139, 7.717], [4.542, 7.407, 3.266], [2.988, 3.816, 2.643], [6.56, 7.933, 8.392], [0.92, 0.22, 6.253], [1.385, 1.379, 0.053], [3.515, 2.663, 1.544], [2.379, 1.231, 4.641], [5.41, 5.36, 4.498], [0.219, 2.287, 5.203], [4.345, 2.638, 2.942], [6.237, 4.262, 2.266], [7.879, 5.143, 6.798], [7.983, 0.019, 4.231], [1.395, 7.047, 6.376], [2.926, 8.129, 6.65], [3.91, 6.866, 8.561], [3.727, 3.343, 5.346], [4.895, 1.426, 0.499], [7.663, 5.644, 0.775], [0.944, 5.619, 2.64], [3.058, 6.605, 6.024], [4.465, 3.854, 0.54], [1.436, 4.334, 5.978], [5.281, 5.091, 6.565], [4.563, 7.52, 5.684], [2.026, 1.838, 1.527], [0.83, 1.45, 2.72], [2.527, 0.144, 0.553], [0.927, 8.27, 0.371], [3.812, 0.614, 3.245], [8.555, 3.496, 1.772], [7.954, 4.393, 4.252], [2.539, 5.867, 0.166], [0.332, 7.873, 7.437], [4.844, 2.001, 7.368], [7.139, 6.485, 3.188], [6.976, 7.08, 5.898], [1.105, 6.414, 7.96], [6.504, 2.351, 4.044], [2.259, 5.416, 7.035], [1.72, 3.545, 3.662], [0.513, 2.552, 7.751], [3.923, 5.201, 2.521], [6.787, 3.326, 8.381], [5.319, 6.366, 1.199], [0.005, 7.853, 1.692], [6.354, 0.067, 2.127], [6.37, 3.312, 5.898], [3.876, 5.73, 7.361], [3.067, 8.108, 2.238], [6.562, 0.706, 3.788], [7.284, 1.072, 6.749], [2.39, 5.245, 1.753]], "H": [[1.864, 3.689, 8.382], [6.095, 5.934, 8.008], [2.094, 8.502, 4.411], [7.442, 6.259, 6.716], [5.484, 0.842, 1.525], [5.096, 8.424, 6.709], [0.434, 4.523, 8.412]], "N": [[5.825, 2.905, 2.781], [7.31, 0.0, 0.996], [0.12, 5.049, 5.489], [3.453, 8.191, 8.045], [6.664, 5.123, 3.588], [5.639, 6.423, 5.725], [5.408, 2.766, 0.054], [7.499, 3.105, 4.858], [2.285, 0.816, 6.108], [8.244, 6.393, 2.048], [1.56, 6.428, 3.843], [8.138, 2.036, 1.984], [0.456, 0.006, 3.032], [5.974, 1.858, 6.35], [1.262, 2.128, 4.086], [6.444, 6.456, 0.217], [2.508, 4.257, 4.873], [3.54, 2.83, 6.894], [5.821, 7.25, 2.454], [7.299, 4.183, 1.143], [7.308, 8.111, 7.085], [0.418, 4.237, 3.13], [7.69, 2.061, 7.972], [5.077, 4.119, 5.379], [4.197, 5.959, 3.76], [5.059, 4.897, 1.564], [7.77, 7.148, 4.598], [0.006, 5.416, 8.144], [6.658, 4.275, 7.081], [1.014, 2.933, 6.397], [8.378, 0.922, 5.595]]}}, "run_times": ["melt and quenches on learned NEPs in LAMMPS, and an anneal on PET-MAD-S 1.6, 6 runs (106 to 108 atoms): 8,154 to 8,608 s each on 4 vCPUs (AMD EPYC).", "r²SCAN+rVV10 relaxation in VASP, 6 runs (106 to 108 atoms): 269 to 568 s each on 16 vCPUs (AMD EPYC, Intel Xeon).", "r²SCAN response to a field in VASP, 3 runs (106 to 108 atoms): 543 to 676 s each on 16 vCPUs (AMD EPYC, Intel Xeon).", "a step, with no result: 2,624 s on 16 vCPUs (AMD EPYC).", "r²SCAN+rVV10 elastic constants in VASP, 5 runs (106 to 108 atoms): 422 to 937 s each on 16 vCPUs (AMD EPYC, Intel Xeon).", "HSE06 levels in VASP, 4 runs (106 to 108 atoms): 48 to 95 s each on 16 vCPUs (AMD EPYC, Intel Xeon).", "r²SCAN optical spectrum in VASP, 4 runs (106 to 108 atoms): 218 to 248 s each on 16 vCPUs (AMD EPYC, Intel Xeon).", "r²SCAN+rVV10 force constants in VASP, 2 runs (108 atoms): 521 to 594 s each on 16 vCPUs (AMD EPYC, Intel Xeon).", "r²SCAN response to a field in VASP, with no result: 2,048 s on 16 vCPUs (AMD EPYC).", "r²SCAN+rVV10 elastic constants in VASP, with no result: 831 s on 16 vCPUs (AMD EPYC)."]}